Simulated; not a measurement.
{"material": "amorphous SiO₂/largely crystalline HfO₂ with an oxide layer of 75% Sn and 25% Mo", "family": "dipole layers between amorphous silica and largely crystalline hafnia", "design": {"dopant": "Sn", "codopant": "Mo", "share": 25}, "added_cations_1e14_per_cm2": {"Mo": 1.81, "Sn": 5.44}, "method": "Learned potentials made this structure. NEP89 quenched the two films, and PET-MAD relaxed them, and then, with every mass set to 25 u, melted the middle of the stack at 5000 K, held it at 3200 K for 4.5 ps, cooled it to 1400 K in 9 ps and then to 100 K, and relaxed it. r²SCAN at 500 eV (PAW, Γ point, dipole correction) then relaxed it for up to 12 steps, towards 0.12 eV/Å. Atoms tagged 0 stayed where the potentials put them, and those tagged 2 moved as one body. The undoped stacks' and crystalline oxides' values were calculated beforehand in the DFT code, with the same PAW files. A threshold shift is the vacuum step of a blank, which is the same stack with a layer of HfO₂, less this stack's.", "check_against_measurements": "This method missed its check: for six elements, differences between mean shifts were 0.32 V off, where 0.25 was allowed and predicting no change gives 0.44. That supports a large change's direction, and not its size. The other quantities are unchecked. No measured shift was compared for Mo. No measured shift was compared for Sn.", "limits": "There is no silicon channel, gate metal or fixed charge, and the layer was put at the interface by hand. The potentials have no explicit long-range electrostatics. PET-MAD's energies favour large dipoles more than r²SCAN's do, so it probably exaggerates differences between layers. The slab's free faces can set its gap. The melt's height is fixed by an assumed volume for each oxide, which the added thickness mostly repeats.", "note": "This is one small glass. Its step scatters from glass to glass by 0.6 to 1.2 V, depending on the layer, so only the mean of many is a prediction. A state's shares are as the DFT code divides it among the atoms, and another division would give other shares.", "zero_of_the_shifts": "The blank only adds HfO₂ to HfO₂, which should shift nothing, yet its vacuum step lies 0.26 ± 0.05 V from that of the stack with no layer, for an unknown cause. So the zero of these shifts is unsure by about that much, and those from the blank were mostly more negative than the measured ones. This layer's mean shift is negative from the blank and positive from the stack with no layer, so the calculation doesn't show which way it moves a threshold.", "threshold_shift_of_all_cells_V": {"mean": -0.128, "standard_error": 0.074, "cells": 120, "mean_from_the_stack_with_no_layer": 0.146}, "r2SCAN": {"vacuum_step_hafnia_less_silica_eV": -0.608, "slab_gap_eV": 2.05, "highest_filled_state_shares": {"O": 0.94, "Si": 0.0, "Hf": 0.04, "Sn": 0.01, "Mo": 0.0}, "lowest_empty_state_shares": {"O": 0.4, "Si": 0.01, "Hf": 0.0, "Sn": 0.04, "Mo": 0.55}, "threshold_shift_V": -0.408, "largest_force_left_eV_per_angstrom": 0.106, "dopants": {"Mo": {"effective_coordination_number": 3.78, "oxygen_bond_angstrom": 1.774, "share_of_its_oxygens_on_Si": 0.25, "share_of_its_oxygens_on_Hf": 0.25}, "Sn": {"effective_coordination_number": 4.84, "oxygen_bond_angstrom": 2.023, "share_of_its_oxygens_on_Si": 0.35, "share_of_its_oxygens_on_Hf": 0.46}}, "Si_O_Si_bridges": 43, "oxygens_on_one_Si": 10, "O_O_bonds": 0}, "structure_from_the_learned_potentials": {"cell_angstrom": [10.5, 10.5, 30.0], "elements": "O Si O O O Si Si Si Si O O Si O O O O Si O O O O O O Si O Si O O O O O Si O O O O Si O O Si O O Si O Si Si O O O Si Si Si Si O Si Si O Si O O O Si Si O O O O O O O O O O Hf O O O Hf Hf Hf O O O Hf O O O O Hf Hf Hf Hf O Hf Hf O O O O O Hf Hf O O O Hf Hf Hf O O O O O O O Hf O O O O O O O Hf O O Hf Hf Hf O O Hf O O O O Hf O O O O O O Hf O Sn O O O O Sn O Sn O O Mo O Sn O Sn O O Sn O O O O O Mo O", "tags": "10011101111111000001100011010111011110101011100001010001110100000111000122221112212121111111212211222121222122221112111221121212211122112211221211111111111111111111111111", "positions_angstrom": [[3.504, 10.437, 10.074], [4.524, 10.298, 5.957], [1.972, 4.996, 6.503], [1.909, 1.626, 10.909], [2.372, 7.486, 13.137], [2.471, 3.139, 11.205], [3.104, 3.962, 7.073], [9.992, 9.574, 13.681], [6.055, 8.836, 12.79], [0.772, 7.555, 10.809], [10.154, 8.056, 13.124], [0.897, 7.369, 12.382], [6.53, 5.033, 15.552], [7.299, 4.358, 10.93], [4.598, 0.019, 7.595], [3.506, 0.895, 5.294], [0.924, 6.164, 6.968], [7.426, 4.479, 6.35], [9.435, 8.549, 8.667], [9.508, 5.693, 10.688], [7.018, 9.928, 12.071], [1.912, 10.171, 6.899], [0.801, 6.593, 8.538], [9.848, 1.529, 6.301], [2.678, 1.658, 16.389], [5.71, 4.338, 14.299], [3.828, 8.836, 5.733], [7.735, 1.881, 11.697], [4.62, 3.964, 6.406], [1.19, 4.048, 10.701], [4.814, 6.031, 10.059], [0.41, 8.075, 9.328], [3.237, 8.404, 8.252], [3.986, 3.489, 10.597], [6.94, 3.79, 13.391], [0.755, 5.721, 12.628], [1.979, 10.497, 10.652], [7.57, 10.186, 7.55], [9.47, 3.719, 12.328], [2.565, 8.672, 6.777], [9.52, 0.05, 12.481], [9.697, 3.078, 6.708], [7.856, 3.42, 12.143], [5.972, 7.597, 11.759], [5.855, 7.291, 10.181], [2.15, 1.126, 6.177], [9.974, 0.565, 7.615], [9.91, 5.659, 6.584], [6.497, 2.114, 6.937], [4.642, 4.535, 9.475], [7.138, 0.727, 6.367], [8.22, 0.363, 11.526], [8.919, 4.444, 7.056], [8.658, 4.427, 8.675], [4.135, 9.626, 8.88], [8.122, 5.318, 9.916], [5.391, 8.679, 9.452], [10.477, 4.725, 11.552], [6.092, 4.233, 8.552], [1.061, 9.649, 9.557], [2.488, 2.455, 7.073], [8.942, 10.105, 8.433], [6.124, 3.7, 7.009], [1.508, 7.546, 6.294], [8.492, 1.073, 5.522], [7.275, 6.679, 9.617], [8.61, 0.136, 9.957], [6.56, 8.321, 14.224], [3.309, 4.565, 8.538], [6.03, 0.002, 5.421], [0.724, 1.404, 5.444], [2.606, 3.631, 12.787], [3.635, 2.748, 22.888], [5.385, 3.865, 23.169], [0.138, 5.275, 22.688], [5.378, 5.236, 24.638], [5.575, 6.695, 20.441], [9.07, 2.812, 19.289], [7.184, 5.474, 20.559], [7.138, 1.282, 24.279], [7.136, 0.025, 22.697], [3.949, 9.738, 18.715], [1.884, 10.486, 24.651], [4.228, 0.686, 17.14], [7.133, 7.999, 22.88], [5.224, 9.35, 21.022], [1.937, 9.366, 20.812], [8.962, 3.323, 17.208], [1.807, 8.088, 19.132], [3.632, 0.261, 20.591], [0.154, 5.591, 20.575], [1.891, 2.914, 19.54], [3.624, 5.276, 22.688], [5.292, 2.833, 19.261], [8.889, 3.864, 23.172], [8.882, 5.238, 24.639], [1.898, 1.427, 20.968], [5.426, 4.192, 21.055], [8.891, 10.486, 24.649], [5.386, 10.486, 24.652], [5.383, 9.116, 23.179], [3.693, 5.606, 20.529], [3.632, 0.024, 22.695], [1.909, 6.627, 20.729], [0.138, 2.749, 22.89], [3.629, 6.527, 24.273], [1.886, 3.866, 23.176], [0.172, 0.272, 20.566], [0.137, 0.026, 22.691], [0.132, 8.0, 22.883], [5.389, 2.429, 24.699], [1.878, 7.679, 24.703], [8.79, 4.092, 20.884], [3.611, 7.122, 18.997], [5.352, 1.379, 20.764], [3.637, 1.279, 24.279], [8.978, 1.373, 20.829], [5.278, 2.279, 17.395], [7.865, 6.437, 18.738], [1.888, 2.428, 24.706], [5.383, 7.676, 24.701], [1.587, 8.454, 17.13], [8.864, 6.689, 20.923], [7.13, 6.529, 24.268], [0.588, 2.883, 14.959], [7.128, 5.275, 22.683], [7.167, 0.349, 20.584], [8.884, 9.117, 23.175], [0.138, 1.278, 24.279], [0.257, 4.189, 19.15], [5.922, 10.328, 16.461], [8.917, 8.129, 19.381], [7.14, 2.75, 22.885], [8.879, 7.679, 24.7], [8.992, 9.511, 14.97], [1.903, 4.15, 21.113], [1.881, 9.117, 23.176], [3.631, 8.0, 22.889], [3.567, 4.181, 19.133], [4.892, 5.523, 13.497], [1.882, 5.237, 24.65], [8.887, 2.429, 24.706], [8.936, 9.388, 21.041], [0.131, 6.531, 24.273], [4.716, 3.149, 14.699], [5.31, 8.28, 19.17], [5.944, 7.577, 17.19], [0.256, 1.71, 19.075], [8.74, 8.444, 17.189], [10.488, 9.519, 18.941], [7.148, 8.942, 16.007], [7.235, 1.89, 19.208], [2.934, 5.591, 13.542], [3.392, 9.65, 15.393], [3.463, 1.624, 19.025], [2.92, 9.93, 13.763], [4.528, 9.479, 12.94], [6.701, 5.714, 17.315], [0.116, 6.988, 19.052], [10.478, 9.366, 16.6], [8.46, 1.939, 14.744], [7.097, 9.289, 19.214], [2.72, 2.925, 14.925], [2.94, 1.154, 13.685], [2.456, 4.875, 15.264], [6.544, 4.419, 18.78], [0.899, 9.864, 14.504], [10.098, 0.796, 16.72], [9.661, 2.308, 15.871], [1.818, 9.746, 12.072]]}, "structure_after_r2SCAN": {"cell_angstrom": [10.5, 10.5, 30.0], "elements": "O Si O O O Si Si Si Si O O Si O O O O Si O O O O O O Si O Si O O O O O Si O O O O Si O O Si O O Si O Si Si O O O Si Si Si Si O Si Si O Si O O O Si Si O O O O O O O O O O Hf O O O Hf Hf Hf O O O Hf O O O O Hf Hf Hf Hf O Hf Hf O O O O O Hf Hf O O O Hf Hf Hf O O O O O O O Hf O O O O O O O Hf O O Hf Hf Hf O O Hf O O O O Hf O O O O O O Hf O Sn O O O O Sn O Sn O O Mo O Sn O Sn O O Sn O O O O O Mo O", "tags": "10011101111111000001100011010111011110101011100001010001110100000111000122221112212121111111212211222121222122221112111221121212211122112211221211111111111111111111111111", "positions_angstrom": [[3.498, 10.471, 10.041], [4.524, 10.298, 5.957], [1.972, 4.996, 6.503], [1.887, 1.623, 10.908], [2.409, 7.453, 13.14], [2.463, 3.134, 11.192], [3.104, 3.962, 7.073], [10.07, 9.594, 13.634], [6.172, 8.773, 12.782], [0.822, 7.532, 10.796], [10.203, 8.068, 13.09], [0.942, 7.361, 12.371], [6.604, 4.95, 15.481], [7.314, 4.348, 10.898], [4.598, 0.019, 7.595], [3.506, 0.895, 5.294], [0.924, 6.164, 6.968], [7.426, 4.479, 6.35], [9.435, 8.549, 8.667], [9.51, 5.714, 10.676], [7.131, 9.88, 12.081], [1.912, 10.171, 6.899], [0.801, 6.593, 8.538], [9.848, 1.529, 6.301], [2.808, 1.638, 16.387], [5.724, 4.304, 14.264], [3.828, 8.836, 5.733], [7.776, 1.859, 11.666], [4.62, 3.964, 6.406], [1.185, 4.052, 10.686], [4.81, 6.03, 10.049], [0.409, 8.071, 9.334], [3.237, 8.404, 8.252], [3.981, 3.474, 10.58], [6.899, 3.75, 13.305], [0.766, 5.716, 12.621], [1.983, 10.497, 10.644], [7.57, 10.186, 7.55], [9.468, 3.734, 12.311], [2.565, 8.672, 6.777], [9.645, 0.072, 12.41], [9.697, 3.078, 6.708], [7.865, 3.398, 12.103], [6.052, 7.554, 11.734], [5.865, 7.28, 10.163], [2.15, 1.126, 6.177], [9.974, 0.565, 7.615], [9.91, 5.659, 6.584], [6.497, 2.114, 6.937], [4.644, 4.529, 9.474], [7.138, 0.727, 6.367], [8.292, 0.35, 11.52], [8.919, 4.444, 7.056], [8.658, 4.427, 8.675], [4.135, 9.626, 8.88], [8.125, 5.328, 9.905], [5.379, 8.677, 9.464], [10.477, 4.736, 11.537], [6.092, 4.233, 8.552], [1.056, 9.641, 9.561], [2.488, 2.455, 7.073], [8.942, 10.105, 8.433], [6.124, 3.7, 7.009], [1.508, 7.546, 6.294], [8.492, 1.073, 5.522], [7.274, 6.673, 9.57], [8.633, 0.134, 9.944], [6.699, 8.218, 14.181], [3.309, 4.565, 8.538], [6.03, 0.002, 5.421], [0.724, 1.404, 5.444], [2.61, 3.618, 12.766], [3.965, 2.675, 22.718], [5.715, 3.792, 22.999], [0.468, 5.202, 22.517], [5.708, 5.163, 24.468], [5.917, 6.62, 20.257], [9.4, 2.751, 19.138], [7.51, 5.394, 20.41], [7.468, 1.209, 24.109], [7.466, -0.048, 22.527], [4.212, 9.641, 18.57], [2.214, 10.412, 24.481], [4.441, 0.639, 17.02], [7.462, 7.926, 22.71], [5.541, 9.269, 20.847], [2.239, 9.298, 20.626], [9.177, 3.4, 17.059], [2.166, 8.013, 18.963], [3.95, 0.19, 20.445], [0.482, 5.533, 20.41], [2.216, 2.853, 19.362], [3.953, 5.203, 22.518], [5.628, 2.744, 19.093], [9.218, 3.79, 23.002], [9.212, 5.165, 24.469], [2.217, 1.368, 20.802], [5.748, 4.113, 20.891], [9.22, 10.413, 24.479], [5.715, 10.413, 24.482], [5.712, 9.043, 23.009], [4.028, 5.514, 20.358], [3.962, -0.049, 22.525], [2.252, 6.554, 20.552], [0.467, 2.676, 22.72], [3.958, 6.454, 24.103], [2.216, 3.793, 23.006], [0.494, 0.219, 20.403], [0.467, -0.047, 22.521], [0.461, 7.927, 22.713], [5.719, 2.356, 24.529], [2.208, 7.606, 24.532], [9.123, 4.026, 20.718], [3.947, 7.027, 18.82], [5.69, 1.287, 20.585], [3.966, 1.206, 24.109], [9.31, 1.329, 20.674], [5.569, 2.184, 17.228], [8.267, 6.299, 18.573], [2.218, 2.355, 24.536], [5.713, 7.603, 24.531], [1.849, 8.421, 16.975], [9.179, 6.635, 20.773], [7.46, 6.456, 24.098], [0.663, 2.69, 14.803], [7.458, 5.202, 22.513], [7.511, 0.277, 20.416], [9.213, 9.044, 23.005], [0.467, 1.204, 24.109], [0.58, 4.133, 18.98], [6.089, 10.212, 16.343], [9.235, 8.045, 19.221], [7.469, 2.676, 22.715], [9.208, 7.605, 24.53], [9.033, 9.609, 14.859], [2.235, 4.085, 20.932], [2.211, 9.044, 23.006], [3.961, 7.926, 22.719], [3.902, 4.103, 18.956], [4.88, 5.518, 13.524], [2.212, 5.164, 24.48], [9.216, 2.356, 24.536], [9.263, 9.333, 20.864], [0.461, 6.457, 24.103], [4.724, 3.117, 14.653], [5.618, 8.214, 19.017], [6.271, 7.482, 17.096], [0.582, 1.647, 18.899], [9.044, 8.33, 17.008], [10.757, 9.488, 18.749], [7.387, 8.889, 15.917], [7.577, 1.805, 19.026], [2.931, 5.552, 13.583], [3.527, 9.678, 15.353], [3.791, 1.547, 18.886], [3.036, 9.882, 13.72], [4.639, 9.424, 12.908], [7.051, 5.633, 17.186], [0.452, 6.948, 18.916], [10.73, 9.384, 16.55], [8.457, 2.011, 14.652], [7.414, 9.214, 19.038], [2.751, 2.85, 14.878], [3.039, 1.102, 13.609], [2.414, 4.791, 15.269], [6.852, 4.342, 18.638], [0.99, 9.839, 14.48], [10.046, 0.757, 16.654], [9.708, 2.271, 15.752], [1.895, 9.713, 12.049]]}, "run_times": ["melt and quench of 2 cells with the learned potential PET-MAD, 64 runs (170 atoms): 3,435 to 5,877 s each on 4 vCPUs (AMD EPYC, Intel Xeon).", "r²SCAN relaxation, 128 runs (170 atoms): 149 to 1,060 s each on 16 vCPUs (AMD EPYC, Intel Xeon).", "HSE06 single point, 3 runs (170 atoms): 478 to 799 s each on 16 vCPUs (AMD EPYC, Intel Xeon)."]}